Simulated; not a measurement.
{"formula": "PdSeO3", "space_group": "C2/m", "property": "quasiparticle band gap", "method": {"name": "G₀W₀ from r²SCAN, without phonons or spin–orbit coupling, but for the values that name the coupling", "program": "dft", "known_error": "In our tests on nine compounds of Fe, Co, Ni, Ru or Pt without moments, whose gaps are under 3 eV, G₀W₀ from r²SCAN missed the measured gap by 0.25 eV on average, and was usually too wide."}, "notes": ["For the gap with spin–orbit coupling, each band edge is moved as the coupling moves it in r²SCAN.", "Excitons absorb light below this gap: by some tens of meV in a covalent semiconductor, by up to several tenths of an eV in an oxide, and by 1 to 4 eV where molecular ions or separate groups, such as NO₂⁻ or VO₄³⁻, hold them.", "The DFT code gives the quasiparticle levels, and our own scripts extrapolate them in plane waves and k-points and interpolate them onto a denser mesh of k-points.", "Coordinates of k are in the reciprocal axes of the conventional cell."], "caution": "Some of these results are doubtful; see the notes after them.", "structure": {"cell": {"a": 6.582, "b": 7.082, "c": 7.017, "beta": 117.35}, "sites": [["Pd", "4e", 0.25, 0.25, 0], ["Se", "4i", 0.1691, 0, 0.3556], ["O", "4i", 0.1136, 0, 0.8655], ["O", "8j", 0.2244, 0.3083, 0.7096]], "relaxed_in": "r²SCAN+rVV10", "starting_structure": "a calculated one from the Materials Project"}, "values": {"band_gap_eV": 2.18, "gap_type": "direct, or nearly so", "valence_top_at": "Γ", "conduction_bottom_at": "Γ", "least_direct_gap_eV": 2.18, "numerical_error_eV": 0.06, "quasiparticle_weight_at_valence_top": 0.72, "quasiparticle_weight_at_conduction_bottom": 0.74, "gap_between_the_same_states_in_r²SCAN_eV": 0.74, "gap_between_the_same_states_with_bare_exchange_eV": 10.0, "band_gap_with_spin_orbit_eV": 2.16, "least_direct_gap_with_spin_orbit_eV": 2.16}, "measured": ["Measured on PdSeO3 (P21/m): optical gap 2.71 eV (nanostructure, 2 layers, UV-vis absorption)."], "ground_state": {"method": "r²SCAN+rVV10", "program": "dft", "energy_above_hull_meV_per_atom": 7, "band_gap_eV": 0.73, "magnetic_order": "none"}, "notes_on_the_results": {"notes": ["G₀W₀ starts from r²SCAN without rVV10, whose gap on this structure is 0.74 eV.", "Other k-points, in another valley or along a flat band, lie so near an edge in energy that whether the gap is direct is too close to tell. Taken at face value, the valence band is 0.03 eV lower at a point near k = (0.03, 0, −0.31) than at Γ, and the conduction band is 0.05 eV higher at a point near k = (0.06, 0, 0.28) than at Γ.", "On 96 k-points, with the screening and the empty bands cut off at 100 eV, G₀W₀'s gap is an unconverged 2.05 eV. Extrapolating the mesh, from 48 and 96 points, changes that by 0.00 eV. Extrapolating the basis, by runs with harder PAW files and cutoffs of up to 260 eV on a coarser mesh, and by a remainder that is fitted to higher cutoffs in small cells, changes it by +0.13 eV. The numerical error is about ±0.06 eV, mostly from the basis.", "G₀W₀ more than doubles r²SCAN's gap, so it depends more than usual on that start. In our tests on 14 such crystals, a start from HSE06 gave 0.1 to 1.3 eV more, with a median of 0.45.", "Spin–orbit coupling changes r²SCAN's gap by under 0.02 eV."]}, "run_times": {"this_property": ["G₀W₀@r²SCAN quasiparticle energies with their ground state, 3 runs (10 atoms): from 15 s (48 k-points, 382 bands, 100 eV screening cutoff) to 24 s (96 k-points, 382 bands, 100 eV screening cutoff) on 16 vCPUs (AMD EPYC), summing to 57 s.", "G₀W₀@r²SCAN quasiparticle energies with their ground state, 3 runs (10 atoms, 8 k-points): from 11 s (382 bands, 100 eV screening cutoff) to 30 s (751 bands, 165 eV screening cutoff) on 4 vCPUs (Intel Xeon), summing to 60 s.", "r²SCAN+rVV10 single point with band energies (10 atoms, 144 k-points, bands at 43 k-points): 5 s on 16 vCPUs (AMD EPYC).", "r²SCAN single point, 2 runs (10 atoms): 7 s (64 k-points) and 10 s (288 k-points) on 4 vCPUs (AMD EPYC).", "r²SCAN single point with band energies (10 atoms, 144 k-points, bands at 258 k-points): 8 s on 16 vCPUs (AMD EPYC).", "r²SCAN single point with band energies (10 atoms, 144 k-points, bands at 22 k-points): 7 s on 4 vCPUs (AMD EPYC).", "r²SCAN+SOC single point with band energies (10 atoms, 128 k-points, with a search for the band edges over many further k-points): 11 s on 16 vCPUs (AMD EPYC).", "Together these used 27 vCPU-minutes."]}}